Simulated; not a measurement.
{"formula": "TmNi2B2C", "space_group": "I4/mmm", "property": "relaxed structure and ground state", "method": {"name": "r²SCAN", "program": "VASP 6.6.1", "in_general": "The crystal is relaxed with density functional theory in VASP, a plane-wave PAW code, using r²SCAN, a meta-GGA functional, with spin. DFT starts from a learned potential's guess (PET-MAD or PET-OMat) where that lies near the starting structure, and from the starting structure too where the guess goes far. A few collinear magnetic orders are tried wherever a moment survives, and the relaxation keeps the starting symmetry unless such an order lowers it. All this is at 0 K, for perfectly ordered crystals, without zero-point energy, spin–orbit coupling, a Hubbard U or long-range dispersion forces. VASP gives the energies, forces and stresses, and our own optimiser moves the atoms and the cell, with the stress corrected for the finite cutoff.", "caveats": ["Holding 4f in the core leaves false steps in formation energy. Beyond La's own error against measurement, our sesquioxides in plain r²SCAN are bound too weakly by 0.4 eV for each Pr, 0.2 for Nd and 0.1 for Sm, Gd or Lu, and too strongly by 0.1 for Tb to Er and 0.25 for Tm.", "The steps are smaller in halides and alloys. The energy above competing phases mostly cancels these steps. A frozen 4f shell overstates the lanthanides' contraction. In our r²SCAN tests against measured cells, insulators' volumes were typically 2% too large with Pr or Nd and 1 to 2% too small with Dy to Tm, against 0.5% too large with Y, La or Lu.", "Our PAW files hold the 4f electrons of Tm in the core, as those of a trivalent ion, so its 4f moments and levels are left out unless a method treats that shell by name."]}, "notes": ["Tm is calculated as trivalent, with its 4f electrons held in the core, so their moment and levels are left out.", "Holding 4f in the core leaves false steps in formation energy. Beyond La's own error against measurement, our sesquioxides in plain r²SCAN are bound too weakly by 0.4 eV for each Pr, 0.2 for Nd and 0.1 for Sm, Gd or Lu, and too strongly by 0.1 for Tb to Er and 0.25 for Tm. The steps are smaller in halides and alloys. The energy above competing phases mostly cancels these steps. A frozen 4f shell overstates the lanthanides' contraction. In our r²SCAN tests against measured cells, insulators' volumes were typically 2% too large with Pr or Nd and 1 to 2% too small with Dy to Tm, against 0.5% too large with Y, La or Lu."], "structure": {"cell": {"a": 3.462, "c": 10.503}, "sites": [["Tm", "2a", 0, 0, 0], ["Ni", "4d", 0, 0.5, 0.25], ["B", "4e", 0, 0, 0.3585], ["C", "2b", 0, 0, 0.5]], "relaxed_in": "r²SCAN", "starting_structure": "a calculated one from the Materials Project", "before_relaxation": {"space_group": "I4/mmm", "cell": {"a": 3.493, "c": 10.482}, "sites": [["Tm", "2a", 0, 0, 0], ["Ni", "4d", 0, 0.5, 0.25], ["B", "4e", 0, 0, 0.358], ["C", "2b", 0, 0, 0.5]]}}, "values": {"volume_Å3_per_atom": 10.49, "density_g_per_cm3": 8.44, "band_gap_eV": 0.0, "magnetic_order_without_4f_moments": "none"}, "notes_on_the_results": {"notes": ["Relaxed TmNi₂B₂C: space group I4/mmm, 6 atoms in the primitive cell, 10.49 Å³ per atom, 8.44 g/cm³", "Neighbours: Tm has 4 C at 2.45 Å, 8 B at 2.86 Å, 8 Ni at 3.15 Å and 4 Tm at 3.46 Å. Ni has 4 B at 2.07 Å, 4 Ni at 2.45 Å and 4 Tm at 3.15 Å [NiB₄ tetrahedron]. B has 1 C at 1.49 Å and 4 Ni at 2.07 Å. C has 2 B at 1.49 Å (180° apart) and 4 Tm at 2.45 Å.", "Formation energy: −0.582 eV per atom, from hcp Tm (space group P6_3/mmc; taken without spin, though weak 5d moments would lower it by about 25 meV per atom), ferromagnetic fcc Ni (space group Fm-3m), α-rhombohedral B (space group R-3m) and graphite (space group P6_3/mmc).", "Magnetism: no moments. No lower state came from starting with parallel or opposed spins. Tm's 4f moment is left out, since its 4f electrons are held in the core.", "Band gap (r²SCAN): none, so it is a metal. The density of states at the Fermi level, averaged over about 0.1 eV, is 0.56 per eV per atom."]}, "run_times": {"this_calculation": ["VASP, r²SCAN single point, 12 runs: from 44 s (6 atoms, 72 k-points, spin-polarised, light settings) to 8.2 min (12 atoms, 200 k-points, spin-polarised, light settings) on 4 vCPUs (AMD EPYC), summing to 38 min.", "The learned potential PET-OMat, finite-difference Hessian to precondition DFT's relaxation, 2 runs (6 atoms): 8 to 9 s each on 4 vCPUs (AMD EPYC).", "VASP, r²SCAN relaxation (6 atoms, 288 k-points, 2 steps): 2.0 min on 4 vCPUs (AMD EPYC).", "VASP, r²SCAN relaxation (6 atoms, 800 k-points, 2 steps): 81 s on 16 vCPUs (AMD EPYC).", "VASP, r²SCAN single point with band energies (6 atoms, 800 k-points, bands at 172 k-points): 4.3 min on 4 vCPUs (AMD EPYC).", "Together these used 3.4 vCPU-hours."]}}